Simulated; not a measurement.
{"formula": "EuAmO4", "space_group": "R-3m", "property": "relaxed structure and formation energy", "method": {"name": "r²SCAN", "program": "dft", "known_error": "On compounds of Pa to Cm in our tests, with or without rVV10, it missed over 50 measured formation enthalpies by 0.07 to 0.08 eV per atom and 147 volumes by 2.2% on average."}, "notes": ["One compound that might be among its lowest competing phases, Eu₅Am₅O₁₉ (structure by analogy, space group P1, with 29 atoms in its primitive cell), went uncalculated, so the energy above the hull may be too low.", "DFT took every step of the relaxation. No distortion of lower symmetry was looked for, except any that an order of spins or orbitals brings, so the crystal may be unstable against one.", "The values with spin–orbit coupling rest on a further run, with no atom moved and the spins started along c. All the others leave it out. With Pa to Cm we haven't tested the coupling's effect on the formation energy against measurement, and it can differ much between functionals and between programs.", "The hull is built from a list of measured and predicted phases of these elements, in the same method. Most of those were relaxed by a learned potential and then loosely by DFT, which in a few left the potential's cell as it was.", "In our tests the cohesive energies of Th to Cm missed by up to 1 eV per atom.", "The density takes Am's mass number as 243.", "The states at the Fermi level are averaged over about 0.1 eV.", "A label such as O1 counts that element's sites, in the structure's order.", "Nearly all the compounds of Am from which the hull is built are copies of like elements' compounds, so a missing competing phase is likelier than usual.", "r²SCAN can make the volume of a compound of divalent Eu 5% too small. It also binds trivalent Eu too weakly, by about 0.6 eV for each Eu atom beyond its usual error, in our test against measurement.", "A partly filled 5f shell has several states in r²SCAN, and a calculation can end in one that is up to 0.1 eV per atom above the lowest, with another gap and another ranking of the magnetic orders. In our tests against measurement, r²SCAN bound trivalent americium too weakly, by about 0.8 eV for each Am atom, and tetravalent by 0.4. So it can make americium divalent where it really isn't.", "The moments on americium are the spins alone, without the orbital moment. In trivalent americium, the usual kind, the orbital moment cancels the spin, so americium may really have no moment.", "Americium has no stable isotope, so this crystal is radioactive.", "r²SCAN can give a metal moments that are too large, or that the real one lacks, and can choose the wrong order."], "caution": "Some of these results are doubtful; see the notes after them.", "structure": {"cell": {"a": 3.848, "c": 18.24}, "sites": [["Eu", "3a", 0, 0, 0], ["Am", "3b", 0, 0, 0.5], ["O", "6c", 0, 0, 0.1326], ["O", "6c", 0, 0, 0.3822]], "relaxed_in": "r²SCAN", "before_relaxation": {"source": "a guess, made by putting other elements into another crystal's structure, with its cell estimated from like compounds, by learned potentials and a fit to DFT's volumes", "space_group": "R-3m", "cell": {"a": 3.839, "c": 17.868}, "sites": [["Eu", "3a", 0, 0, 0], ["Am", "3b", 0, 0, 0.5], ["O", "6c", 0, 0, 0.1332], ["O", "6c", 0, 0, 0.3835]]}}, "values": {"formation_energy_eV_per_atom": -2.926, "energy_above_hull_meV_per_atom": 0, "cohesive_energy_eV_per_atom": 5.57, "band_gap_eV": 0.0, "states_at_fermi_level_per_eV_per_atom": 0.31, "unenhanced_sommerfeld_coefficient_mJ_per_K2_per_mol_of_atoms": 0.72, "density_g_per_cm3": 9.78, "volume_Å3_per_atom": 12.99, "magnetic_order": "ferromagnetic", "kind_of_order_is_decided_in_this_method": true, "net_moment_μB_per_formula_unit": 10.0, "formation_energy_with_spin_orbit_eV_per_atom": -3.026, "band_gap_with_spin_orbit_eV": 0.0, "states_at_fermi_level_with_spin_orbit_per_eV_per_atom": 0.34, "dimensions_of_bonding": 3, "is_polar": false, "nearest_neighbours_Å": {"Am–O": 2.15, "Eu–O": 2.39}, "neighbours": {"Eu": "8 O (6 at 2.39 and 2 at 2.42 Å) [EuO₈ cube]", "Am": "8 O (2 at 2.15 and 6 at 2.31 Å) [AmO₈ cube]", "O1": "3 Am at 2.31 Å and 1 Eu at 2.42 Å", "O2": "1 Am at 2.15 Å and 3 Eu at 2.39 Å"}, "shortest_distances_of_other_pairs_Å": {"Eu–Am": 3.77, "Eu–Eu": 3.85, "Am–Am": 3.85}, "lowest_mixture_of_other_formulas": [{"formula": "Eu3Am2O10", "space_group": "C2/m", "share_of_atoms": 0.5, "formation_energy_eV_per_atom": -2.851, "structure_is_by_analogy": true}, {"formula": "Eu2Am3O10", "space_group": "C2/m", "share_of_atoms": 0.5, "formation_energy_eV_per_atom": -2.95, "structure_is_by_analogy": true}], "energy_above_that_mixture_meV_per_atom": -26}, "notes_on_the_results": {"notes": ["Through its 8 O, Eu shares edges with 6 Eu and 6 Am. Through its 8 O, Am shares edges with 6 Eu and 6 Am.", "The formation energy is relative to distorted bcc Eu (antiferromagnetic in r²SCAN), distorted double hcp Am (antiferromagnetic in r²SCAN, unlike the real metal) and O₂ molecules.", "Another structure of this formula, one built by analogy with a form of EuPaO₄, in space group I4_1/amd, lies 25 meV per atom above the crystal.", "The relaxed crystal is itself among the listed phases, one built by analogy with a form of SrPuO₄.", "Its Eu has a moment of about 6 μB, which marks it as trivalent, or nearly so. The real trivalent ion has no moment in its ground state, since its orbital moment, which is left out here, cancels its spin. r²SCAN also puts its one empty majority-spin 4f level at or just above the Fermi level, which closes any real gap or makes it far too narrow.", "It has no gap, as the valence and conduction bands overlap, by at least 0.50 eV. r²SCAN puts europium's filled 4f states too high, which often closes a gap, and then makes its magnetic order unreliable. In that functional the crystal's electrons nearly fill whole bands, so the real one may well be a semiconductor. r²SCAN puts the filled 5f levels of americium too high and the empty ones too low, which can close a gap, and then makes its magnetic order unreliable. Such salts are usually insulators, so the real crystal may well have a gap."]}, "run_times": {"relaxation_and_ground_state": ["r²SCAN single point, 8 runs (spin-polarised): from 12 s (6 atoms, 108 k-points) to 3.4 min (12 atoms, 128 k-points, light settings) on 4 vCPUs (Intel Xeon), summing to 14 min.", "r²SCAN single point, 2 runs (spin-polarised): 43 s (12 atoms, 675 k-points) and 55 s (24 atoms, 64 k-points, light settings) on 16 vCPUs (Intel Xeon).", "r²SCAN relaxation, 2 runs (spin-polarised): 51 s (6 atoms, 500 k-points, 7 steps) and 63 s (12 atoms, 256 k-points, 5 steps) on 16 vCPUs (Intel Xeon).", "r²SCAN single point with band energies (6 atoms, 1,323 k-points, bands at 300 k-points, spin-polarised): 29 s on 16 vCPUs (Intel Xeon).", "r²SCAN single point with band energies, 2 runs (6 atoms, 1,323 k-points, spin-polarised): 2.1 min (bands at 22 k-points) and 2.1 min (bands at 28 k-points) on 4 vCPUs (Intel Xeon).", "r²SCAN single point with density of states (6 atoms, 256 k-points, 2,048-point k-mesh for the density of states, spin-polarised): 49 s on 4 vCPUs (Intel Xeon).", "r²SCAN+SOC single point with density of states (6 atoms, 256 k-points, 2,048-point k-mesh for the density of states): 97 s on 16 vCPUs (Intel Xeon).", "Together these used 2.7 vCPU-hours."]}}